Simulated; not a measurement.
{"formula": "BaMn2Bi2", "space_group": "I4/mmm", "property": "orbital make-up of the electronic states", "method": {"name": "r²SCAN+rVV10, with Löwdin's projections of the states", "program": "our DFT code", "known_error": "In our tests on 61 crystals, our DFT code and VASP agreed within 0.05 eV on a centre and 1 point on a share nine times in ten, but another choice of orbitals often changes a share by 10 to 60% of itself, and typically moves a centre by 0.1 eV, or by 0.3 for an early metal's d and 0.7 for a metal's p."}, "notes": ["Our DFT code projects the states on free atoms' orbitals, made orthogonal by Löwdin's method, and our own script averages over energy, so counts and shares are approximate.", "A shell's centre is the mean energy of the middle 80% of its filled states, over all its element's atoms, and its marks are the means around their 10% and 90% points. Its count includes its share of the bonds, so a formally empty shell has one too.", "Energies are from the valence-band top, and states are counted down to −12 eV, or −17 for Ba 5p, Bi 6s and Bi 6p. A shell may have gaps between its marks, so its centre is a mean and needn't be a level. Weight in a distant band can pull a mark far out, and the centre too.", "The shares of the highest filled and the lowest empty state are means over any states that are degenerate with them. Those within 0.3 eV can differ, since a flatter band nearby can outweigh that state.", "The rest of the states lies in shells that aren't named, such as most elements' outer s, or in no orbital, as between the atoms. Most metals' empty p shells aren't projected on, so their neighbours' counts and shares take in part of that weight.", "The empty d shell of Ba is projected on for the shares, and not for the counts.", "The d shell of Ba is wide enough to take in part of the neighbours' states, so its weight in the filled states can be too high.", "These states are calculated without spin–orbit coupling, which would split Ba 5p and Bi 6p, and could mix or swap the make-up of the band edges.", "The remaining notes are on the crystal's structure and ground state.", "The ground state's two gaps alone don't show whether spin–orbit coupling has inverted the bands.", "Without spin–orbit coupling, the gap in r²SCAN+rVV10 of a compound of Pb, Bi or Po can be far wider than the real one, as it is in PbTe and Bi₂Te₃.", "With spin–orbit coupling a gap in r²SCAN+rVV10 is usually too narrow, unless the bands are inverted, so it needn't be nearer the real one than the gap without.", "r²SCAN+rVV10 can choose the wrong magnetic order, or give one to a crystal that really has none."], "values": {"filled_shells": {"Ba 5p": {"electrons_per_atom": 6.0, "centre_eV": -14.36, "lower_mark_eV": -14.5, "upper_mark_eV": -14.1}, "Mn 3d": {"electrons_per_atom": 5.5, "centre_eV": -3.53, "lower_mark_eV": -4.2, "upper_mark_eV": -1.6}, "Bi 6s": {"electrons_per_atom": 1.8, "centre_eV": -10.96, "lower_mark_eV": -11.4, "upper_mark_eV": -8.3}, "Bi 6p": {"electrons_per_atom": 4.5, "centre_eV": -2.45, "lower_mark_eV": -4.4, "upper_mark_eV": -0.8}}, "shares_within_0.3_eV_of_the_valence_band_top_percent": {"Bi 6p": 54, "Mn 3d": 36, "Ba 5d": 6, "the rest": 3}, "shares_within_0.3_eV_of_the_conduction_band_bottom_percent": {"Mn 3d": 41, "Ba 5d": 39, "Bi 6p": 3, "Bi 6s": 1, "the rest": 16}, "shares_of_the_highest_filled_state_percent": {"Mn 3d": 51, "Bi 6p": 45, "the rest": 4}, "shares_of_the_lowest_empty_state_percent": {"Ba 5d": 61, "Mn 3d": 24, "Bi 6p": 1, "Bi 6s": 1, "the rest": 14}}, "structure": {"cell": {"a": 4.479, "c": 14.611}, "sites": [["Ba", "2a", 0, 0, 0], ["Mn", "4d", 0, 0.5, 0.25], ["Bi", "4e", 0, 0, 0.3679]], "relaxed_in": "r²SCAN+rVV10", "starting_structure": "a calculated one from the Materials Project"}, "ground_state": {"method": "r²SCAN+rVV10", "program": "our DFT code", "energy_above_hull_meV_per_atom": 0, "magnetic_order": "antiferromagnetic"}, "notes_on_the_results": {"notes": ["The highest energy at which Ba 5p holds most of the states is −14.22 eV, and the next band begins 2.35 eV above that."]}, "run_times": {"this_property": ["Our DFT code, r²SCAN+rVV10 single point with density of states, 2 runs (5 atoms, 7×7×7 k-mesh, 13×13×13 k-mesh for the density of states, spin-polarised): 26 to 35 s each on 16 vCPUs (AMD EPYC).", "Of these, the runs added for the analysis of the shells (methods run: r²SCAN+rVV10) used 6.9 vCPU-minutes.", "Of these, the runs added for the analysis of the band edges (methods run: r²SCAN+rVV10) used 9.3 vCPU-minutes.", "A calculation may also rest on runs that weren't added for it."]}}